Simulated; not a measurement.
{"formula": "Ti2RhSn", "space_group": "P4/mmm", "property": "relaxed structure and formation energy", "method": {"name": "r²SCAN", "program": "dft", "known_error": "On alloys and other crystals with few anions or none in our tests, it missed measured formation enthalpies by 0.05 eV per atom and volumes by 1.5% on average. Its competing phases and elements may have used any of our builds. Put on one zero, their energies agreed within 0.13 meV per atom in nine of ten, but about one magnetic run in fifty ended in another state."}, "notes": ["A learned potential took the relaxation's first steps, and DFT finished it. No distortion of lower symmetry was looked for, except any that an order of spins or orbitals brings, so the crystal may be unstable against one.", "The values with spin–orbit coupling rest on a further run, with no atom moved and the spins started along c. All the others leave it out.", "The hull is built from a list of measured and predicted phases of these elements, in the same method. Most of those were relaxed by a learned potential and then loosely by DFT, which in a few left the potential's cell as it was.", "In our tests the cohesive energies of 22 transition metals missed by 0.4 eV per atom on average, and a compound carries its elements' errors in proportion.", "The states at the Fermi level are averaged over about 0.1 eV.", "The formation energy is relative to ω-Ti (lower in r²SCAN than its usual form), fcc Rh and grey Sn.", "Our list of phases has no other structure of this formula, so none was compared.", "r²SCAN puts grey tin, the reference for Sn, about 0.1 eV per atom too far below white tin, the metal (against the real difference in Mehl et al., arXiv:2010.07168). So a metal's formation energy can be about 0.1 eV too high for each Sn atom, as our fit to measured intermetallics also finds, with a wide scatter. That changes its energy above the hull only where elemental Sn is a competing phase.", "r²SCAN can give a metal moments that are too large, or that the real one lacks, and can choose the wrong order."], "values": {"formation_energy_eV_per_atom": -0.544, "energy_above_hull_meV_per_atom": 81, "cohesive_energy_eV_per_atom": 5.06, "band_gap_eV": 0.0, "states_at_fermi_level_per_eV_per_atom": 0.59, "unenhanced_sommerfeld_coefficient_mJ_per_K2_per_mol_of_atoms": 1.38, "density_g_per_cm3": 7.87, "volume_Å3_per_atom": 16.73, "magnetic_order": "antiferromagnetic", "kind_of_order_is_decided_in_this_method": true, "net_moment_μB_per_formula_unit": 0.0, "formation_energy_with_spin_orbit_eV_per_atom": -0.543, "band_gap_with_spin_orbit_eV": 0.0, "states_at_fermi_level_with_spin_orbit_per_eV_per_atom": 0.59, "dimensions_of_bonding": 3, "is_polar": false, "nearest_neighbours_Å": {"Rh–Sn": 2.83, "Ti–Ti": 2.83}, "neighbours": {"Ti": "4 Ti at 2.83 Å, 4 Rh at 2.89 Å and 4 Sn at 2.89 Å [cuboctahedron]", "Rh": "4 Sn at 2.83 Å and 8 Ti at 2.89 Å [cuboctahedron]", "Sn": "4 Rh at 2.83 Å and 8 Ti at 2.89 Å [cuboctahedron]"}, "lowest_mixture_of_other_formulas": [{"formula": "Ti7Rh7Sn6", "space_group": "Cm", "share_of_atoms": 0.526, "formation_energy_eV_per_atom": -0.736, "structure_is_from": "our own calculations"}, {"formula": "Ti2Sn", "space_group": "P6_3/mmc", "share_of_atoms": 0.276, "formation_energy_eV_per_atom": -0.382, "structure_is_from": "the Materials Project"}, {"formula": "Ti2Rh", "space_group": "I4/mmm", "share_of_atoms": 0.197, "formation_energy_eV_per_atom": -0.667, "structure_is_from": "the Materials Project"}], "energy_above_that_mixture_meV_per_atom": 81}, "structure": {"cell": {"a": 4.004, "c": 4.175}, "sites": [["Ti", "2e", 0, 0.5, 0.5], ["Rh", "1a", 0, 0, 0], ["Sn", "1c", 0.5, 0.5, 0]], "relaxed_in": "r²SCAN", "before_relaxation": {"source": "a calculated one from the Alexandria database", "space_group": "P4/mmm", "cell": {"a": 3.995, "c": 4.205}, "sites": [["Ti", "2e", 0, 0.5, 0.5], ["Rh", "1a", 0, 0, 0], ["Sn", "1c", 0.5, 0.5, 0]]}}, "run_times": {"relaxation_and_ground_state": ["The learned potential PET-MAD, first guess at the structure, which DFT may not use (4 atoms): 16 s on 4 vCPUs (AMD EPYC).", "r²SCAN single point, 14 runs: from 5 s (4 atoms, 128 k-points, spin-polarised) to 39 s (16 atoms, 160 k-points, spin-polarised, light settings) on 4 vCPUs, summing to 4.2 min.", "r²SCAN single point, 5 runs (spin-polarised): from 9 s (16 atoms, 196 k-points, light settings) to 37 s (16 atoms, 864 k-points) on 16 vCPUs (AMD EPYC), summing to 1.9 min.", "r²SCAN relaxation (4 atoms, 588 k-points, spin-polarised, 5 steps): 16 s on 4 vCPUs (Intel Xeon).", "r²SCAN relaxation, 4 runs (spin-polarised, 5 steps): from 15 s (4 atoms, 3,136 k-points) to 23 s (16 atoms, 192 k-points) on 16 vCPUs (AMD EPYC), summing to 74 s.", "r²SCAN single point, 2 runs (spin-polarised, light settings): 37 s (8 atoms, 294 k-points) and 48 s (4 atoms, 490 k-points) on 4 vCPUs (Intel Xeon).", "r²SCAN single point with band energies (8 atoms, 1,728 k-points, bands at 160 k-points, spin-polarised): 29 s on 16 vCPUs (AMD EPYC).", "r²SCAN single point with density of states (8 atoms, 128 k-points, 1,024-point k-mesh for the density of states, spin-polarised): 16 s on 4 vCPUs (AMD EPYC).", "r²SCAN+SOC single point with density of states (8 atoms, 128 k-points, 1,024-point k-mesh for the density of states): 22 s on 16 vCPUs (AMD EPYC).", "Together these used 89 vCPU-minutes."]}}